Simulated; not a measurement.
{"formula": "WS2", "space_group": "R3m", "property": "second-order optical susceptibility", "method": {"name": "r²SCAN perturbation theory to third order, for the electrons at low frequency with the ions held, on the structure from r²SCAN+rVV10", "program": "The DFT code, with our own scripts for the figures over directions", "known_error": "In our tests on CdTe, ZnGeP₂, GaAs and ZnO, whose gaps in r²SCAN are under 1.5 eV, the largest entries were 1.2, 1.2, 1.35 and 3.2 times those measured with infrared light (ZnO's by Zu et al., arXiv:2304.14532), and a smaller entry was far rougher."}, "notes": ["The response has local fields but no excitons, and keeps r²SCAN's own gap, which is about 1.3 eV on its k-mesh, though a mesh can miss the band edges.", "d is half of χ⁽²⁾, in Voigt's notation with x along a and z along c. Symmetry, and Kleinman's at low frequency, gives the entries that aren't listed, and all change sign in the inverted crystal.", "A powder's d is Kurtz and Perry's root mean square over orientations, which ignores phase matching. The largest d is a size, without its sign.", "Miller's ratio is the powder's d over the cube of the mean linear susceptibility.", "The values leave out spin–orbit coupling.", "The remaining notes are on the crystal's structure and ground state.", "The gap in r²SCAN+rVV10 is typically 20 to 30% too narrow, by our tests.", "With spin–orbit coupling a gap in r²SCAN+rVV10 is usually too narrow, so it needn't be nearer the real one than the gap without."], "caution": "Some of these results are doubtful; see the notes after them.", "values": {"powder_d_pm_per_V": 16.7, "largest_d_with_pump_and_harmonic_polarised_alike_pm_per_V": 23.5, "light_polarised_for_that_d": "at θ = 84° from z and φ = −30° from x", "d_pm_per_V": {"d22": -23.1, "d33": -8.02, "d31": -2.51}, "refractive_indices_for_light_polarised": {"across c": 3.652, "along c": 2.342}, "miller_ratio_pm_per_V": 0.018}, "measured": ["Measured on WS2 (P63/mmc): refractive index 3.75 (at 1550 nm, in the basal plane, spectroscopic ellipsometry).", "Measured on WS2 (layered, uniaxial, P63/mmc): refractive index 2.44 (at 1550 nm, along c, spectroscopic ellipsometry)."], "structure": {"cell": {"a": 3.172, "c": 18.713}, "sites": [["W", "3a", 0, 0, 0], ["S", "3a", 0, 0, 0.2499], ["S", "3a", 0, 0, 0.4168]], "relaxed_in": "r²SCAN+rVV10", "starting_structure": "a measured one from the Crystallography Open Database"}, "ground_state": {"method": "r²SCAN+rVV10", "program": "dft", "energy_above_hull_meV_per_atom": 0, "magnetic_order": "none"}, "notes_on_the_results": {"notes": ["The k-points, the basis and the real-space grids leave an error of up to about 8% of the largest entry of χ⁽²⁾. That is the program's own bound, whose part from the k-points was 2 to 25 times the true error in our tests."]}, "run_times": {"this_property": ["r²SCAN DFPT Raman tensors and χ⁽²⁾ with their ground state (3 atoms, 7×7×7 k-mesh, 12×12×12 k-mesh for the field's response in a reduced basis): 5.0 min on 16 vCPUs (Intel Xeon)."]}}